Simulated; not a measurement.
{"step": "SiH2Cl2* → SiH2Cl* + Cl*", "covered_by": "N(CH3)2*, 6 in the cell, or 3.9 a nm²", "face": "TaSi₂(10-12)", "about": "Part of a network of reactions for the thermal atomic layer deposition of TaSi2 on itself. The slab was cut from the crystal at rev-vdW-DF2's lattice (a = 4.800, c = 6.586 Å), and is 7.6 Å thick, with its lowest 52% of atoms held and Si outermost. In rev-vdW-DF2 it had the lowest surface energy of 24 endings of 6 low-index faces that aren't polar, each in its smallest cell, at chemical potentials midway between those of the film's equilibria with its two neighbouring solids. In rev-vdW-DF2's tests of this slab with Cl, CO and an adatom, a finer k-mesh than the energies' moved an energy of adsorption by up to 0.009 eV (0.6%), a wider cell (where the site was the same) by 0.01 eV (0.7%), and more held layers by 0.06 eV (3.8%), where the percentages are of those energies' mean size.", "method": "Plane-wave PAW DFT in our DFT code. rev-vdW-DF2 made the structures and vibrations, from starts that learned potentials proposed, and r²SCAN+rVV10, optB88-vdW and RPBE are single points on those structures. optB88-vdW is close kin to rev-vdW-DF2, so their agreement shows little. RPBE has no dispersion, so it binds large fragments too weakly, to the slab and to each other. A star marks what is adsorbed. Energies are electronic, with no zero-point energy unless they say so. PET-MAD ran with D3 dispersion. The slab is Ta27Si60, with its lowest 45 atoms held, in a cell of 1.53 nm² by 25 Å, with a dipole correction. Its k-mesh is 2×2 shifted for structures and 3×3 shifted for energies, which are extrapolated from a Gaussian smearing of 0.2 eV. Each energy had a search for lower electronic states. rev-vdW-DF2's also tested for a magnet, and the other methods have spin only where it found one. In a bond or a structure the slab's atoms are marked (s) and the layer's (l), and z is from the slab's highest atom under the layer alone. Atoms count as bonded within 1.22 times the sum of their covalent radii plus 0.1 Å, and hollows of different stacking aren't told apart. Wavenumbers are with the slab held still, so by the reduced mass the stretch of a bond to one of its atoms is too low, by up to about half where that atom is much the lighter. The layer is held still too, so the stretch of a heavy atom's bond to one of its light atoms can be several times too low. The layer's copies are spectators, and whatever the equation names is added to them. Every structure has that same count, which stay whole on the slab but are arranged anew, and its energy is taken against the layer alone, as its own search arranged it, which needn't be the lowest way. What is added can squeeze the spectators into the rest of a small cell, which can cost more than on a wide face at this coverage. Only a metal atom that is added, bare or in a complex, may bond to spectators, and not if one of its ligands is their like. Any other bond to one counts as another species, and so as another step. Whether such a layer would form, or last at a process's temperature, isn't tested here. Each reactant and product is at its lowest found, in a cell of its own with the whole layer. But SiH2Cl2* was sought by landing the free molecule, so a lower form may lie behind a barrier. A path may pass through such a form, and the values still count from the given one.", "the_layer_alone_in_rev-vdW-DF2": {"copies_by_their_bonds": {"N to 1 Si and 1 Ta": 3, "N to 1 Si": 3}}, "search": "The learned potential PET-MAD began 18 scans and 40 guesses with the bonds half made, tried tops in 80 further arrangements of the spectators, and refined the lowest. DFT tried 3 of its lowest paths, and a lower one may exist. Moves between sites, of the spectators too, are taken to be faster than the step.", "known_errors": ["Against 15 barriers of small molecules on Ru, Rh, Ir and NiAl, derived from measurements (three are those of functionals that match molecular beams, one of them RPBE), the mean absolute error was 0.41 eV (46% of the mean size) in rev-vdW-DF2, 0.50 (55%) in r²SCAN+rVV10, 0.35 (39%) in optB88-vdW and 0.16 (18%) in RPBE. On average rev-vdW-DF2 put the 7 from the gas 0.56 eV (77%) too low, the 5 splittings on the surface 0.29 eV (31%) too low and the 3 recombinations 0.28 eV (22%) too high. In rev-vdW-DF2, 29 differences between them of over 0.2 eV (0.87 on average) were 58% off, and 86% had the right sign. So rev-vdW-DF2 missed our pass mark (0.2 eV and 25%, with differences under 50% off and 85% right in sign). RPBE met it. Trends between faces are barely tested. No measured case had a halogen, a precursor or a large ligand, or was on Mo or a silicide.", "That check is of clean faces. Among spectators only two values were checked, water's binding among O on Ru and CO's barrier to burning among O on Rh (with 0.44 of a layer, against the measured 0.5), and the mean absolute error was 0.18 eV (20% of the mean size) in rev-vdW-DF2, 0.33 (37%) in r²SCAN+rVV10, 0.18 (21%) in optB88-vdW and 0.27 (30%) in RPBE. These are too few for a pass.", "A lower arrangement may exist. A fragment that is no step's reactant has seldom had such a start.", "Of 161 random states and tops on covered faces, a search twice as long from another seed found one lower by over 0.1 eV for 29 (18%), by 1.12 eV at most, and only a higher one for 25. It found one for 1 of the 2 that had none.", "In 14 random cases with no spin in the narrower cells, VASP's r²SCAN+rVV10 gave the saddles' heights over their two ends within 0.008 eV of this program's on average (1.0% of their mean size), and 0.04 eV at worst."], "outcome": "The top is a saddle that was converged on DFT's forces, with a negative curvature along its mode. DFT relaxations from its two sides gave the structures before and after it. Those could stop at 0.05 eV/Å, so either may be a shelf and no true minimum.", "top_above_the_reactants_eV": {"covered": {"rev-vdW-DF2": 0.77, "r²SCAN+rVV10": 0.95, "optB88-vdW": 0.96, "RPBE": 1.7, "range": "0.93 eV, 85% of their mean size (0.19 eV without RPBE)"}, "clean": {"rev-vdW-DF2": 0.25, "r²SCAN+rVV10": 0.23, "optB88-vdW": 0.29, "RPBE": 0.25}}, "top_above_the_free_molecule_eV": {"covered": {"rev-vdW-DF2": 0.41, "r²SCAN+rVV10": 0.57, "optB88-vdW": 0.48, "RPBE": 1.91, "range": "1.50 eV, 178% of their mean size (0.16 eV without RPBE)", "signs": "agree"}, "clean": {"rev-vdW-DF2": -0.63, "r²SCAN+rVV10": -0.68, "optB88-vdW": -0.44, "RPBE": 0.28}}, "top_above_the_products_eV": {"covered": {"rev-vdW-DF2": 1.18, "r²SCAN+rVV10": 1.46, "optB88-vdW": 1.18, "RPBE": 1.06, "range": "0.40 eV, 33% of their mean size (0.28 eV without RPBE)"}, "clean": {"rev-vdW-DF2": 0.89, "r²SCAN+rVV10": 0.98, "optB88-vdW": 0.86, "RPBE": 0.75}}, "reaction_energy_eV": {"covered": {"rev-vdW-DF2": -0.41, "r²SCAN+rVV10": -0.51, "optB88-vdW": -0.22, "RPBE": 0.64, "range": "1.15 eV, 258% of their mean size (0.29 eV without RPBE)", "signs": "differ, but only by RPBE's"}, "clean": {"rev-vdW-DF2": -0.64, "r²SCAN+rVV10": -0.75, "optB88-vdW": -0.57, "RPBE": -0.5}}, "rise_of_the_top_from_the_clean_face_eV": {"rev-vdW-DF2": 1.04, "r²SCAN+rVV10": 1.25, "optB88-vdW": 0.92, "RPBE": 1.64, "range": "0.72 eV, 59% of their mean size (0.33 eV without RPBE)", "signs": "agree"}, "entrance": {"about": "A rough estimate of what it costs to get through the layer. PET-MAD pressed the molecule through the layer onto the slab and lifted it off in several ways, and DFT relaxed only the highest point of the lowest one or two, with the height of its centre held and springs that keep its bonds from stretching far, which can raise it. A point whose layer then moved by over 0.8 Å is passed over, so the easiest way in may be lower. It lay 2.0 Å from the slab. That is no saddle, it includes any rearranging of the layer, and the factor has no entropy.", "above_the_free_molecule_eV": {"rev-vdW-DF2": 0.4, "r²SCAN+rVV10": 0.37, "optB88-vdW": 0.38, "RPBE": 2.06, "range": "1.69 eV, 211% of their mean size (0.03 eV without RPBE)", "signs": "agree"}, "°C": [200, 300, 400], "log10_Boltzmann_factor": {"rev-vdW-DF2": [-4.2, -3.5, -3.0], "r²SCAN+rVV10": [-3.9, -3.2, -2.7], "optB88-vdW": [-4.0, -3.3, -2.8], "RPBE": [-21.9, -18.1, -15.4], "range": [18.0, 14.9, 12.7], "range_without_RPBE": [0.3, 0.3, 0.3]}}, "rates": {"about": "By transition-state theory, at kT/h over the highest in free energy of the top and the two sides, with no tunnelling, diffusion or count of equivalent paths. Where two fragments meet, a constant is per site, and is to be multiplied by both coverages. The adsorbate's atoms vibrate harmonically on a rigid slab, with imaginary modes and those under 50 cm⁻¹ raised to that, which understates the entropy of what is loosely bound. They leave out the layer's own vibrations and the entropy of its arrangements.", "°C": [200, 300, 400], "forward": {"rev-vdW-DF2_zero_point_change_to_the_top_eV": -0.1, "rev-vdW-DF2_prefactor_over_the_top_at_300_°C_per_s": "5.8e+10", "log10_rate_constant_per_s": {"rev-vdW-DF2": [3.6, 4.9, 5.8], "r²SCAN+rVV10": [1.7, 3.3, 4.5], "optB88-vdW": [1.6, 3.2, 4.3], "RPBE": [-6.3, -3.3, -1.2], "range": [9.9, 8.2, 7.0], "range_without_RPBE": [2.0, 1.7, 1.5]}}, "backward": {"rev-vdW-DF2_zero_point_change_to_the_top_eV": -0.06, "rev-vdW-DF2_prefactor_over_the_top_at_300_°C_per_s": "1.7e+12", "log10_rate_constant_per_s": {"rev-vdW-DF2": [0.3, 2.4, 3.9], "r²SCAN+rVV10": [-2.7, -0.1, 1.8], "optB88-vdW": [0.3, 2.4, 3.9], "RPBE": [1.5, 3.4, 4.8], "range": [4.2, 3.5, 3.0], "range_without_RPBE": [3.0, 2.5, 2.1]}}, "from_the_gas": {"about": "Of an ideal gas that is trapped at every collision, and then either leaves or takes this step, on 15 sites a nm². It assumes a free way to where the path begins, which may be a ready hole in the layer, so the real chance may be orders of magnitude lower, as by the entrance's factor.", "collisions_per_site_and_s_at_10_Pa": [8000.0, 7300.0, 6700.0], "log10_chance_per_collision_if_the_way_in_is_free": {"rev-vdW-DF2": [-8.9, -8.1, -7.5], "r²SCAN+rVV10": [-10.6, -9.5, -8.7], "optB88-vdW": [-9.7, -8.8, -8.1], "RPBE": [-24.9, -21.3, -18.8], "range": [16.0, 13.2, 11.3], "range_without_RPBE": [1.7, 1.4, 1.2]}}}, "in_rev-vdW-DF2": {"apart": {"SiH2Cl2*": "it lies clear of the slab", "Cl*": "Cl to 1 Si and 1 Ta", "SiH2Cl*": "Si to 1 Si and 2 Ta; H to 1 Ta"}, "along_the_path": {"before": {"eV_against_the_top_on_the_structures_mesh": -0.13, "parting_Si2–Cl5_Å": 2.17, "bonded": "Si to 1 Si and 2 Ta; H to 1 Ta (×2)"}, "top": {"eV_against_the_top_on_the_structures_mesh": 0.0, "parting_Si2–Cl5_Å": 2.44, "bonded": "Si to 2 Si and 2 Ta; H to 1 Ta (×2); Cl to 1 Si"}, "after": {"eV_against_the_top_on_the_structures_mesh": -0.74, "parting_Si2–Cl5_Å": 3.48, "bonded": "Si to 2 Si and 2 Ta; H to 1 Si and 1 Ta; H to 1 Ta; Cl to 1 Si"}}, "at_the_top": {"bonds_to_the_slab_Å": {"Si2–Ta(s)": [2.51, 2.63], "Si2–Si(s)": [2.74, 2.89], "H3–Ta(s)": [1.86], "H4–Ta(s)": [1.84], "Cl5–Si(s)": [2.42]}, "own_bonds_Å": {"Cl1–Si2": 2.12, "Si2–H3": 1.83, "Si2–H4": 1.79, "Si2–Cl5": 2.44}, "bader_charge_e": -1.1, "bader_charges_e": {"Cl1": -0.74, "Si2": 1.21, "H3": -0.45, "H4": -0.45, "Cl5": -0.67}, "work_function_eV": {"the_layer_alone": 3.4, "with_it": 3.66}, "wavenumbers_cm-1": "104i 96 105 145 151 207 224 249 433 491 602 605 775 1609 1671", "to_the_nearest_spectators_Å": ["H3–H(l) 1.78", "Cl1–H(l) 2.69", "Cl5–H(l) 2.74"], "structure_Å": "Cl1 0.00 0.00 2.69; Si2 1.00 0.36 0.85; H3 0.74 2.15 0.58; H4 2.27 -0.91 0.89; Cl5 2.84 1.27 2.17; Ta(s) 0.78 1.90 -1.27; Ta(s) 2.15 -0.96 -0.95; Si(s) -0.27 -2.03 -0.17; Si(s) 3.29 1.42 -0.21; H(l) 0.64 3.11 2.08; H(l) -2.67 -0.19 2.45; H(l) 4.23 -1.08 1.96"}}, "notes": ["SiH2Cl2* is bound differently on the clean face (Si to 1 Si and 2 Ta; H to 1 Ta (×2)), so the two faces' values are of unlike states.", "Past the top further bonds part, to give SiHCl* + Cl* + H*, so the path doesn't end at the equation's products.", "In RPBE the reactant lies above the free molecule at this structure, so barriers and rates from that state mean little there."], "doubts": ["Some of these results are doubtful; see the notes after them."], "notes_on_the_results": {"doubts": ["In rev-vdW-DF2 1 of 5 starts of SiH2Cl2* didn't stay as they were. The lowest of those became SiHCl2* + H*, 0.08 eV below the given state, which may be short-lived.", "On PET-MAD 7 of 56 starts of SiH2Cl2* broke up, so it may split where it reaches the slab, as most of those starts put it in a ready hole in the layer. Its state is only the lowest that stayed whole.", "In rev-vdW-DF2 2 of 4 starts of SiH2Cl2* on the clean face didn't stay as they were. The lowest of those became SiHCl2* + H*, 0.06 eV above the given state, which may be short-lived."]}, "run_times": ["a search for a fragment's layers with the learned potential PET-MAD (195 atoms): 5,855 s on 16 vCPUs (Intel Xeon).", "anneals by molecular dynamics, and relaxations with a learned potential, and not DFT (141 atoms): 106 s on one shared H100.", "relaxations with a learned potential, and not DFT (141 atoms): 1 s on one shared H100.", "rev-vdW-DF2 relaxation of a slab in our DFT code, 5 runs (141 atoms): 194 to 494 s each on 16 vCPUs (AMD EPYC, Intel Xeon).", "rev-vdW-DF2 single point on a slab in our DFT code, with a search for lower electronic states, 3 runs (141 to 146 atoms): 39 to 672 s each on 16 vCPUs (AMD EPYC).", "a search for a fragment's poses with the learned potential PET-MAD (92 atoms): 640 s on 16 vCPUs (AMD EPYC).", "a search for a step's saddles with the learned potential PET-MAD, 2 runs (92 to 146 atoms): 1,084 to 3,832 s each on 16 vCPUs (AMD EPYC).", "a search for a fragment's poses among spectators with the learned potential PET-MAD (146 atoms): 1,229 s on 16 vCPUs (AMD EPYC).", "rev-vdW-DF2 search for a saddle and its ends in our DFT code, with the learned potential PET-MAD choosing the steps (146 atoms): 3,038 s on 16 vCPUs (AMD EPYC).", "r²SCAN+rVV10 single point on a slab in our DFT code, with a search for lower electronic states, 2 runs (141 to 146 atoms): 370 to 618 s each on 16 vCPUs (AMD EPYC, Intel Xeon).", "optB88-vdW single point on a slab in our DFT code, with a search for lower electronic states, 2 runs (141 to 146 atoms): 107 to 244 s each on 16 vCPUs (AMD EPYC, Intel Xeon).", "RPBE single point on a slab in our DFT code, with a search for lower electronic states, 2 runs (141 to 146 atoms): 96 to 116 s each on 16 vCPUs (AMD EPYC, Intel Xeon).", "rev-vdW-DF2 force constants of an adsorbate by finite differences in our DFT code (146 atoms): 705 s on 16 vCPUs (AMD EPYC)."]}